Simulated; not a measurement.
{"formula": "NiIr6Ga5", "space_group": "Immm", "property": "magnetocrystalline anisotropy and orbital moments", "method": {"name": "r²SCAN with spin–orbit coupling, in the projected form, by second variation, summed by tetrahedra", "program": "dft", "known_error": "On 20 ferromagnetic metals in our tests, given their measured structures and orders, it had the measured easy direction for 16 and the anisotropy constant within a factor of two for 10, but another order can reverse its sign. r²SCAN has no unique form for spins that can tilt. On 60 random magnets with small cells, in the DFT code but with smearing, older PAW data and coarser k-meshes, the spin–orbit part in its multicollinear form, which we trust less, differed from the projected form's by a median of 21%, and had the other sign for 6. In the projected form, second variation came within 10% of self-consistent runs for 56 of the 58 of those that had both."}, "notes": ["With so heavy an element, second variation can be a third off a self-consistent result.", "The anisotropy is for 0 K, and includes the dipolar energy. We haven't tested the orbital moments against measurements.", "An element's sites are numbered as they come in the structure.", "The remaining notes are on the crystal's structure and ground state.", "r²SCAN can give a metal moments that are too large, or that the real one lacks, and can choose the wrong order."], "structure": {"cell": {"a": 4.255, "b": 6.013, "c": 12.765}, "sites": [["Ni", "2a", 0, 0, 0], ["Ir", "4h", 0, 0.2485, 0.5], ["Ir", "8l", 0, 0.252, 0.1676], ["Ga", "2d", 0.5, 0, 0.5], ["Ga", "4i", 0, 0, 0.3328], ["Ga", "4j", 0.5, 0, 0.1625]], "relaxed_in": "r²SCAN", "starting_structure": "a calculated one from the Alexandria database"}, "values": {"anisotropy_constant_MJ_per_m3": 0.94, "anisotropy_energy_meV_per_magnetic_atom": 0.95, "easy_axis": "b", "hard_axis": "c", "direction_is_clear_of_the_k_point_error": true, "spin_magnetisation_T": 0.12, "orbital_moments_μB": {"spins along b": {"Ni": 0.03, "Ir1": 0.013, "Ir2": 0.012}, "spins along a": {"Ni": 0.005, "Ir1": 0.013, "Ir2": 0.007}}}, "ground_state": {"method": "r²SCAN", "program": "dft", "energy_above_hull_meV_per_atom": 0, "magnetic_order": "ferromagnetic"}, "notes_on_the_results": {"notes": ["Spin–orbit coupling is added to the collinear state by second variation. In r²SCAN the spin moments within atomic spheres are Ni 1.05, Ir1 0.16, Ir2 0.08 μB.", "The easiest direction is b. Spins along a cost 0.95 meV per magnetic atom more, and along c, the hardest, 8.77. The barrier between the first two is K = 0.94 MJ/m³, to within about 0.11 from the k-points and how they are summed.", "In meV per magnetic atom, the energy along a less that along b is made of +0.79 from spin–orbit coupling in second variation with smearing, +0.17 from removing the smearing and +0.00 from the dipolar fields between the atoms (without a sample's shape). Half the change in each element's spin–orbit energy is Ni +0.04, Ir +0.66, Ga −0.01. That splits what two elements cause together equally between them, and would add up to the first part if second order were exact.", "Orbital moments are means over a site's atoms, projected on orthogonalised (Löwdin) atomic orbitals, in second variation, and positive where parallel to the atom's spin.", "The anisotropy field 2|K|/M would be 20.3 T and the hardness 9.37, but no field, magnetic hardness or energy product is given as a value where μ₀M is under 0.2 T.", "The dipolar part is summed over the spin density of the run without spin–orbit coupling. It leaves out each atom's field on itself, taking an atom to be all the points that lie nearest to it.", "In its projected form, r²SCAN sees the spin density only along the direction that is being tested, so a tilt of the spins away from that direction has no exchange field.", "The finest k-mesh has 6,561 points. The directions' energies are summed on it by tetrahedra, which have no smearing but converge more slowly with the k-mesh. The density, the spin and orbital moments and the elements' shares have a Gaussian smearing of 0.1 eV. The PAW data and the cutoff, of 627 eV, are the defaults of the DFT code."]}, "run_times": {"this_property": ["r²SCAN single point (12 atoms, 243 k-points, spin-polarised): 3.6 min on 4 vCPUs (Intel Xeon).", "NumPy and SciPy, dipolar sum over the spin density: 85 s on 4 vCPUs (Intel Xeon).", "r²SCAN single point with force-theorem magnetic anisotropy, continued from the converged state, 2 runs (12 atoms, 243 k-points, spin-polarised): 12 min (1,944-point k-mesh for the non-self-consistent bands) and 22 min (6,561-point k-mesh for the non-self-consistent bands) on 4 vCPUs (Intel Xeon).", "Together these used 2.6 vCPU-hours."]}}